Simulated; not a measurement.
{"formula": "Ba2Ag5Al3", "space_group": "Ibam", "property": "relaxed structure and formation energy", "method": {"name": "r²SCAN", "program": "dft", "known_error": "On alloys and other crystals with few anions or none in our tests, it missed measured formation enthalpies by 0.05 eV per atom and volumes by 1.5% on average. Its competing phases and elements may have used any of our builds. Put on one zero, their energies agreed within 0.13 meV per atom in nine of ten, but about one magnetic run in fifty ended in another state."}, "notes": ["A learned potential took the relaxation's first steps, and DFT finished it. No distortion of lower symmetry was looked for, except any that an order of spins or orbitals brings, so the crystal may be unstable against one.", "The hull is built from a list of measured and predicted phases of these elements, in the same method. Most of those were relaxed by a learned potential and then loosely by DFT, which in a few left the potential's cell as it was.", "In our tests the cohesive energies of 22 transition metals missed by 0.4 eV per atom on average, and a compound carries its elements' errors in proportion.", "The states at the Fermi level are averaged over about 0.1 eV.", "A label such as Ag1 counts that element's sites, in the structure's order.", "The formation energy is relative to bcc Ba, fcc Ag and fcc Al.", "Our list of phases has no other structure of this formula, so none was compared."], "values": {"formation_energy_eV_per_atom": -0.2, "energy_above_hull_meV_per_atom": 98, "cohesive_energy_eV_per_atom": 3.12, "band_gap_eV": 0.0, "states_at_fermi_level_per_eV_per_atom": 0.49, "unenhanced_sommerfeld_coefficient_mJ_per_K2_per_mol_of_atoms": 1.15, "density_g_per_cm3": 6.24, "volume_Å3_per_atom": 23.83, "magnetic_order": "none", "dimensions_of_bonding": 3, "is_polar": false, "nearest_neighbours_Å": {"Ag–Al": 2.66, "Ba–Ag": 3.3}, "neighbours": {"Ba": "10 Ag at 3.30 to 3.59 Å and 7 Al at 3.54 to 3.81 Å", "Ag1": "4 Al at 2.66 Å, 2 Ag at 3.30 Å and 4 Ba at 3.52 Å", "Ag2": "3 Al (2 at 2.70 and 1 at 2.92 Å), 5 Ag (2 at 2.87, 2 at 3.30 and 1 at 3.60 Å) and 4 Ba at 3.59 Å", "Ag3": "3 Al at 2.74 Å, 2 Ag at 2.87 Å and 4 Ba (1 at 3.30, 2 at 3.54 and 1 at 3.56 Å)", "Al1": "6 Ag (4 at 2.74 and 2 at 2.92 Å), 2 Al at 3.30 Å and 4 Ba at 3.81 Å [distorted cuboctahedron]", "Al2": "5 Ag (2 at 2.66, 2 at 2.70 and 1 at 2.74 Å) and 5 Ba at 3.54 to 3.80 Å"}, "lowest_mixture_of_other_formulas": [{"formula": "Ba2Ag5Al5", "space_group": "Amm2", "share_of_atoms": 0.4, "formation_energy_eV_per_atom": -0.306, "structure_is_from": "the Materials Project"}, {"formula": "BaAg3Al2", "space_group": "Cmcm", "share_of_atoms": 0.4, "formation_energy_eV_per_atom": -0.292, "structure_is_from": "OQMD"}, {"formula": "BaAg2", "space_group": "P6/mmm", "share_of_atoms": 0.2, "formation_energy_eV_per_atom": -0.291, "structure_is_from": "the Materials Project"}], "energy_above_that_mixture_meV_per_atom": 98}, "structure": {"cell": {"a": 11.085, "b": 13.032, "c": 6.598}, "sites": [["Ba", "8j", 0.2327, 0.1326, 0], ["Ag", "4a", 0, 0, 0.25], ["Ag", "8g", 0, 0.276, 0.25], ["Ag", "8j", 0.1561, 0.3978, 0], ["Al", "4b", 0.5, 0, 0.25], ["Al", "8j", 0.1, 0.8639, 0]], "relaxed_in": "r²SCAN", "before_relaxation": {"source": "a calculated one from the Alexandria database", "space_group": "Ibam", "cell": {"a": 11.185, "b": 13.348, "c": 6.508}, "sites": [["Ba", "8j", 0.2316, 0.1348, 0], ["Ag", "4a", 0, 0, 0.25], ["Ag", "8g", 0, 0.2781, 0.25], ["Ag", "8j", 0.1596, 0.4002, 0], ["Al", "4b", 0.5, 0, 0.25], ["Al", "8j", 0.098, 0.8632, 0]]}}, "notes_on_the_results": {"notes": ["The BaAg₂ in the mixture lies 7 meV per atom below a measured form, which is in space group Imma (COD 2009180).", "No lower state came from starting with parallel or opposed spins."]}, "run_times": {"relaxation_and_ground_state": ["The learned potential PET-MAD, first guess at the structure, which DFT may not use (20 atoms): 11 s on 4 vCPUs (Intel Xeon).", "r²SCAN single point, 3 runs (20 atoms): from 17 s (80 k-points, light settings) to 38 s (96 k-points, light settings) on 4 vCPUs, summing to 91 s.", "r²SCAN single point, 9 runs: from 13 s (20 atoms, 80 k-points, spin-polarised, light settings) to 1.9 min (40 atoms, 48 k-points, spin-polarised, light settings) on 16 vCPUs, summing to 5.6 min.", "r²SCAN relaxation (20 atoms, 96 k-points, 8 steps): 33 s on 16 vCPUs (Intel Xeon).", "r²SCAN single point with band energies (20 atoms, 96 k-points, bands at 108 k-points): 34 s on 16 vCPUs (Intel Xeon).", "Together these used 1.9 vCPU-hours."]}}